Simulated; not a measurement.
{"formula": "Sr2GaSnP", "space_group": "P2_1/m", "property": "relaxed structure and formation energy", "method": {"name": "r²SCAN+rVV10", "program": "dft"}, "notes": ["A learned potential took the relaxation's first steps, and DFT finished it. No distortion of lower symmetry was looked for, except any that an order of spins or orbitals brings, so the crystal may be unstable against one.", "The values with spin–orbit coupling rest on a further run, with no atom moved. All the others leave it out.", "The hull is built from a list of measured and predicted phases of these elements, in the same method. Most of those were relaxed by a learned potential and then loosely by DFT, which in a few left the potential's cell as it was.", "A label such as Sr1 counts that element's sites, in the structure's order.", "Our list of phases has no other structure of this formula, so none was compared."], "caution": "Some of these results are doubtful; see the notes after them.", "values": {"formation_energy_eV_per_atom": -0.907, "energy_above_hull_meV_per_atom": 22, "cohesive_energy_eV_per_atom": 3.69, "band_gap_eV": 0.0, "states_at_fermi_level_per_eV_per_atom": 0.03, "unenhanced_sommerfeld_coefficient_mJ_per_K2_per_mol_of_atoms": 0.07, "density_g_per_cm3": 4.34, "volume_Å3_per_atom": 30.21, "magnetic_order": "none", "formation_energy_with_spin_orbit_eV_per_atom": -0.908, "band_gap_with_spin_orbit_eV": 0.0, "states_at_fermi_level_with_spin_orbit_per_eV_per_atom": 0.03, "dimensions_of_bonding": 3, "is_polar": false, "nearest_neighbours_Å": {"Ga–P": 2.28, "Ga–Sn": 2.66, "Sr–P": 2.94}, "neighbours": {"Sr1": "2 P at 3.01 Å (95° apart), 3 Ga (1 at 3.43 and 2 at 3.62 Å) and 3 Sn (2 at 3.53 and 1 at 3.63 Å) [1 more Sn at 4.11 Å]", "Sr2": "3 P (1 at 2.94 and 2 at 3.05 Å), 3 Ga (1 at 3.51 and 2 at 3.59 Å) and 2 Sn at 3.60 Å [1 more Sn at 3.88 Å]", "Ga": "1 P at 2.28 Å and 2 Sn at 2.66 Å", "Sn": "2 Ga at 2.66 Å (113° apart) and 5 Sr (2 at 3.53, 2 at 3.60 and 1 at 3.63 Å) [1 more Sr at 3.88 Å]", "P": "1 Ga at 2.28 Å and 5 Sr (1 at 2.94, 2 at 3.01 and 2 at 3.05 Å) [PGaSr₅ octahedron, angles 83 to 100°]"}, "lowest_mixture_of_other_formulas": [{"formula": "Sr3GaP3", "space_group": "Cmce", "share_of_atoms": 0.467, "formation_energy_eV_per_atom": -1.195}, {"formula": "SrGaSn", "space_group": "P6_3/mmc", "share_of_atoms": 0.4, "formation_energy_eV_per_atom": -0.655, "structure_is_from": "the Materials Project"}, {"formula": "SrSn", "space_group": "Cmcm", "share_of_atoms": 0.133, "formation_energy_eV_per_atom": -0.819, "structure_is_from": "the Materials Project"}], "energy_above_that_mixture_meV_per_atom": 22}, "structure": {"cell": {"a": 7.545, "b": 4.436, "c": 9.448, "beta": 107.2}, "sites": [["Sr", "2e", 0.1908, 0.25, 0.3956], ["Sr", "2e", 0.2323, 0.25, 0.9743], ["Ga", "2e", 0.5151, 0.25, 0.7381], ["Sn", "2e", 0.6882, 0.25, 0.3001], ["P", "2e", 0.8304, 0.25, 0.8244]], "relaxed_in": "r²SCAN+rVV10", "before_relaxation": {"source": "a calculated one from the Open Quantum Materials Database", "space_group": "P2_1/m", "cell": {"a": 7.626, "b": 4.462, "c": 9.519, "beta": 107.29}, "sites": [["Sr", "2e", 0.196, 0.25, 0.3921], ["Sr", "2e", 0.2289, 0.25, 0.9714], ["Ga", "2e", 0.5145, 0.25, 0.7418], ["Sn", "2e", 0.6919, 0.25, 0.3023], ["P", "2e", 0.8299, 0.25, 0.8277]]}}, "notes_on_the_results": {"notes": ["The states at the Fermi level are averaged over about 0.1 eV. Its bands overlap so little that this average may be what gives it most of them, so they and the Sommerfeld coefficient are only rough.", "Through its 2 P, Sr1 shares an edge with 1 Sr, and corners with 6 Sr (Sr–P–Sr 95 to 169°). Through its 3 P, Sr2 shares edges with 3 Sr, and corners with 6 Sr (Sr–P–Sr 93 to 169°). That count leaves out Ga and Sn.", "The formation energy is relative to fcc Sr (ferromagnetic in r²SCAN+rVV10, unlike the real metal; the moments lower that metal by about 8 meV per Sr atom), α-Ga, grey Sn and black P (measured enthalpies usually start from red P or else from white P, which lies higher).", "No moments survive from a start with parallel spins.", "It has no gap, as the valence and conduction bands overlap, by at least 0.03 eV.", "With spin–orbit coupling it has no gap, as the valence and conduction bands overlap by at least 0.04 eV. Without it there is none, as they overlap by at least 0.03 eV. The two overlaps come from different k-points, so a change in them needn't all be the coupling's.", "Its bands, in r²SCAN+rVV10, touch or overlap only slightly, and that functional can close a real gap."], "on_the_method": {"known_error": "On compounds with a large volume per atom in our tests, it missed measured formation enthalpies by 0.06 eV per atom and volumes by 1.7% on average. Its competing phases and elements may have used any of our builds. Put on one zero, their energies agreed within 0.13 meV per atom in nine of ten, but about one magnetic run in fifty ended in another state."}}, "run_times": {"relaxation_and_ground_state": ["The learned potential PET-MAD, first guess at the structure, which DFT may not use (10 atoms): 14 s on 4 vCPUs (AMD EPYC).", "r²SCAN+rVV10 single point, 2 runs (10 atoms): 15 s (36 k-points, spin-polarised) and 15 s (120 k-points, light settings) on 4 vCPUs (AMD EPYC).", "r²SCAN+rVV10 single point, 2 runs (10 atoms): 12 s (120 k-points, spin-polarised, light settings) and 13 s (288 k-points) on 16 vCPUs (AMD EPYC).", "r²SCAN+rVV10 relaxation (10 atoms, 120 k-points, 6 steps): 14 s on 16 vCPUs (AMD EPYC).", "r²SCAN+rVV10 single point with band energies, 3 runs (10 atoms, 144 k-points): from 9 s (bands at 20 k-points) to 20 s (bands at 234 k-points) on 16 vCPUs (AMD EPYC), summing to 39 s.", "r²SCAN+rVV10 single point with density of states (10 atoms, 72 k-points, 576-point k-mesh for the density of states): 17 s on 16 vCPUs (AMD EPYC).", "r²SCAN+rVV10+SOC single point with density of states (10 atoms, 72 k-points, 576-point k-mesh for the density of states): 2.3 min on 16 vCPUs (AMD EPYC).", "r²SCAN+rVV10+SOC single point with band energies (10 atoms, 72 k-points, bands at 14 k-points): 13 s on 16 vCPUs (AMD EPYC).", "Together these used 69 vCPU-minutes."]}}